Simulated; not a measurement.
{"formula": "ZrIrSn", "space_group": "P-62m", "property": "Mössbauer parameters", "of": {"nucleus": "193Ir"}, "method": {"name": "r²SCAN", "program": "dft", "known_error": "These runs use's own PAW data, which differ from the ground state's."}, "notes": ["Spin–orbit coupling is left out, which can move the gradients at and beside Ir and Sn. In our tests it moved some heavy elements' by next to nothing, and Bi's in Bi₂Se₃ by over half.", "The remaining notes are on the crystal's structure and ground state.", "A real form can lie above another if it is made at high pressure or temperature. DFT can also misrank two forms, as r²SCAN puts rutile above anatase, and hcp Co above bcc."], "structure": {"cell": {"a": 7.314, "c": 3.745}, "sites": [["Zr", "3f", 0.3956, 0, 0], ["Ir", "1a", 0, 0, 0], ["Ir", "2d", "1/3", "2/3", 0.5], ["Sn", "3g", 0.7336, 0, 0.5]], "relaxed_in": "r²SCAN", "starting_structure": "a measured one from the Crystallography Open Database"}, "values": {"sites": {"Ir1": {"isomer_shift_mm_per_s": 0.56, "quadrupole_splitting_mm_per_s": 1.71, "Vzz_1e21_V_per_m2": 11.1, "asymmetry": 0, "Vzz_axis": "along c"}, "Ir2": {"isomer_shift_mm_per_s": 0.66, "quadrupole_splitting_mm_per_s": 4.92, "Vzz_1e21_V_per_m2": 31.9, "asymmetry": 0, "Vzz_axis": "along c"}}, "mean_isomer_shift_mm_per_s": 0.62}, "ground_state": {"method": "r²SCAN", "program": "dft", "energy_above_hull_meV_per_atom": 18, "magnetic_order": "none"}, "notes_on_the_results": {"notes": ["The parameters are for atoms at rest. Velocities are for the γ ray of 73 keV. The splitting has the sign of eQVzz, for the ground level's tabulated quadrupole moment Q of +751 mb (Stone, IAEA, INDC(NDS)-0833, 2021). A site's number counts its element's sites in the structure's order.", "By Löwdin's projections in the DFT code, Ir1's d orbitals hold 8.11 electrons, and dxy + dx²−y² − (dxz + dyz)/2 − dz² is −0.03, with z along the axis of Vzz; Ir2's d orbitals hold 8.13 electrons, and dxy + dx²−y² − (dxz + dyz)/2 − dz² is 0.00, with z along the axis of Vzz. These counts move charge from anions to cations, so they compare only between sites with like neighbours, and to about 0.03 electron. A positive imbalance makes Vzz more positive, but uneven p orbitals, which aren't counted, often outweigh it.", "The isomer shift is against Ir metal, from the density at the nucleus by a straight line that is fitted to the measured shifts of 7 sites. So few sites make the known error itself unsure, and five of them are complex ions, which we calculated in salts of our own choice.", "The remaining notes are on the crystal's structure and ground state.", "The crystal lies 18 meV per atom above another structure of this formula, one from the Materials Project in space group P-62c."]}, "run_times": {"this_property": ["r²SCAN single point with electric field gradients (9 atoms, 2,662 k-points): 3.3 min on 4 vCPUs (Intel Xeon).", "r²SCAN single point with electric field gradients on a coarser k-mesh as a check (9 atoms, 1,377 k-points): 45 s on 4 vCPUs (Intel Xeon).", "r²SCAN single point (9 atoms, 637 k-points): 29 s on 4 vCPUs (AMD EPYC).", "Together these used 18 vCPU-minutes."]}}